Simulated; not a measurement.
{"formula": "BaCoRhO6", "space_group": "P1", "property": "Bader charges", "method": {"name": "r²SCAN+U (U = 2.3 eV on Co), with Bader's analysis of the density", "program": "our DFT code", "known_error": "In our tests on over 100 crystals, our DFT code's and VASP's mean charges of an element differed by 0.01 e in the median, and by about 0.3 e at most, in perchlorates, where our DFT code's match a calculation with all the electrons."}, "notes": ["A Bader charge is not an oxidation state: in a salt it's usually smaller, and in an alloy it also counts how the atoms share the space.", "Our own script averages the atoms' charges, and gives any maximum of the density on a bond between two like atoms of a non-metal or metalloid to those atoms.", "The remaining notes are on the crystal's structure and ground state.", "The crystal's structure is within 0.1 Å of space group P312.", "r²SCAN+U can choose the wrong magnetic order, or give one to a crystal that really has none.", "With a U, an order of the d orbitals can distort a crystal far more than it really does."], "caution": "The crystal's structure or ground state is in some doubt; see the notes after the results.", "values": {"mean_charges_e": {"Ba": 1.7, "Co": 1.69, "Rh": 1.94, "O": -0.89}, "mean_basin_volumes_Å3": {"Ba": 25.7, "Co": 6.6, "Rh": 10.0, "O": 14.0}}, "structure": {"cell": {"a": 4.994, "b": 5.038, "c": 5.786, "alpha": 89.84, "beta": 89.55, "gamma": 60.61}, "sites": [["Ba", "1a", 0, 0, 0], ["Co", "1a", 0.3301, 0.3272, 0.5013], ["Rh", "1a", 0.6652, 0.6685, 0.5013], ["O", "1a", 0.0071, 0.6154, 0.3177], ["O", "1a", 0.0115, 0.3771, 0.6843], ["O", "1a", 0.3742, 0.0157, 0.3205], ["O", "1a", 0.3749, 0.6124, 0.6815], ["O", "1a", 0.6132, 0.0041, 0.687], ["O", "1a", 0.6191, 0.3737, 0.323]], "relaxed_in": "r²SCAN+U (U = 2.3 eV on Co)", "starting_structure": "a calculated one from the Alexandria database"}, "ground_state": {"method": "r²SCAN+U", "program": "our DFT code", "energy_above_hull_meV_per_atom": 93, "magnetic_order": "antiferromagnetic"}, "notes_on_the_results": {"notes": ["The remaining notes are on the crystal's structure and ground state.", "The crystal's relaxation began in space group P312 with 9 atoms in the primitive cell, and didn't keep that symmetry.", "The crystal has moments on Rh, which has no U, and in our tests on such compounds the gap in r²SCAN+U was typically a third of HSE06's.", "The ground state leaves out spin–orbit coupling, which is strong on Rh, and can change or remove the moments, and with them the order and any gap."]}, "run_times": {"this_property": ["Our DFT code, r²SCAN+U single point with Bader charges (18 atoms, 150 k-points, spin-polarised): 70 s on 16 vCPUs (AMD EPYC)."]}}